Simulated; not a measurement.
{"formula": "RuAs2", "space_group": "Pnnm", "property": "relaxed structure and ground state", "method": {"name": "r²SCAN+rVV10", "program": "dft", "in_general": "The crystal is relaxed with density functional theory in a plane-wave PAW code, using r²SCAN+rVV10, with spin. That is r²SCAN, a meta-GGA functional, with the nonlocal rVV10 term for dispersion forces. DFT starts from a learned potential's guess (PET-MAD or PET-OMat) where that lies near the starting structure, and from the starting structure too where the guess goes far. A few collinear magnetic orders are tried wherever a moment survives, and the relaxation keeps the starting symmetry unless such an order lowers it. All this is at 0 K, for perfectly ordered crystals, without zero-point energy, spin–orbit coupling or a Hubbard U."}, "values": {"volume_Å3_per_atom": 16.71, "density_g_per_cm3": 8.31, "formation_energy_eV_per_atom": -0.467, "cohesive_energy_eV_per_atom": 4.74, "band_gap_eV": 0.57, "least_direct_gap_eV": 0.96, "magnetic_order": "none"}, "structure": {"cell": {"a": 5.424, "b": 6.186, "c": 2.988}, "sites": [["Ru", "2a", 0, 0, 0], ["As", "4g", 0.1705, 0.3666, 0]], "relaxed_in": "r²SCAN+rVV10", "starting_structure": "a measured one from the Crystallography Open Database", "before_relaxation": {"space_group": "Pnnm", "cell": {"a": 5.428, "b": 6.183, "c": 2.968}, "sites": [["Ru", "2a", 0, 0, 0], ["As", "4g", 0.17, 0.3666, 0]]}}, "measured": ["Measured at an unlisted temperature: a = 5.428 Å, b = 6.183 Å and c = 2.968 Å (Acta Chemica Scandinavica A 31, 253, 1977; COD 9009914). The relaxed volume is 0.7% larger. In the measured cell, the relaxed fractional coordinates put every atom within 0.01 Å of its measured place."], "notes_on_the_results": {"notes": ["Relaxed RuAs₂: space group Pnnm, 6 atoms in the primitive cell, 16.71 Å³ per atom, 8.31 g/cm³", "Neighbours: Ru has 6 As (2 at 2.45 and 4 at 2.47 Å) and 2 Ru at 2.99 Å [RuAs₆ octahedron, angles 74 to 106°]. As has 3 Ru (1 at 2.45 and 2 at 2.47 Å) and 1 As at 2.48 Å.", "Formation energy: −0.467 eV per atom, from hcp Ru (space group P6_3/mmc) and grey As (space group R-3m).", "Magnetism: no moments survive from a start with parallel spins.", "Band gap (r²SCAN+rVV10): 0.57 eV, indirect, from a point near k = (0.5, 0.5, 0.16) to a point near k = (0, 0, 0.25). The least direct gap is 0.96 eV, at a point near k = (0, 0.24, 0.25). Here k is in the reciprocal axes of the conventional cell."]}, "run_times": {"this_calculation": ["r²SCAN+rVV10 single point, 3 runs (6 atoms): from 5 s (90 k-points, spin-polarised) to 8 s (360 k-points) on 4 vCPUs (AMD EPYC), summing to 20 s.", "r²SCAN+rVV10 relaxation (6 atoms, 168 k-points, 6 steps): 8 s on 4 vCPUs (AMD EPYC).", "r²SCAN+rVV10 single point with band energies (6 atoms, 224 k-points, bands at 228 k-points): 8 s on 16 vCPUs (Intel Xeon).", "r²SCAN+rVV10 single point with band energies, 3 runs (6 atoms, 224 k-points): from 5 s (bands at 50 k-points) to 9 s (bands at 10 k-points) on 4 vCPUs (AMD EPYC), summing to 19 s.", "Together these used 5.3 vCPU-minutes."]}}